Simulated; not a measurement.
{"formula": "Zr3Cu2", "space_group": "I4/mmm", "property": "electric field gradients and quadrupole couplings", "method": {"name": "r²SCAN", "program": "dft", "known_error": "In our tests on 74 crystals, 83 quadrupole couplings of various elements lay typically 10% from the measured ones, and within 25% four times in five, though small ones can be far off."}, "notes": ["The gradients are for atoms at rest. Vzz is the tensor's principal value of largest size. A coupling is the size of eQVzz/h, for the isotope's tabulated quadrupole moment Q (Stone, IAEA, INDC(NDS)-0833, 2021). A site's number counts its element's sites in the structure's order."], "caution": "Some of these results are doubtful; see the notes after them.", "values": {"sites": {"Zr1": {"Vzz_1e21_V_per_m2": 2.0, "asymmetry": 0.0, "isotope": "91Zr", "quadrupole_coupling_size_MHz": 8.5, "highest_NQR_line_MHz": 2.55}, "Zr2": {"Vzz_1e21_V_per_m2": 3.32, "asymmetry": 0.0, "isotope": "91Zr", "quadrupole_coupling_size_MHz": 14.1, "highest_NQR_line_MHz": 4.24}, "Cu": {"Vzz_1e21_V_per_m2": 0.51, "asymmetry": 0.0, "Vzz_axis": "along c (towards a neighbouring Zr)", "isotope": "63Cu", "quadrupole_coupling_size_MHz": 2.72, "highest_NQR_line_MHz": 1.36}}}, "structure": {"cell": {"a": 3.269, "c": 17.27}, "sites": [["Zr", "2a", 0, 0, 0], ["Zr", "4e", 0, 0, 0.3758], ["Cu", "4e", 0, 0, 0.2152]], "relaxed_in": "r²SCAN", "starting_structure": "a calculated one from the Alexandria database"}, "ground_state": {"method": "r²SCAN", "program": "dft", "energy_above_hull_meV_per_atom": 64, "magnetic_order": "none"}, "notes_on_the_results": {"notes": ["By Löwdin's projections, Cu's d orbitals hold 9.69 electrons, and dxy + dx²−y² − (dxz + dyz)/2 − dz² is +0.03, with z along the axis of Vzz. These counts move charge from anions to cations, so they compare only between sites with like neighbours, and to about 0.03 electron. A positive imbalance makes Vzz more positive, but uneven p orbitals, which aren't counted, often outweigh it.", "At Zr1 and Zr2, a coarser mesh of k-points may change the gradient by up to a quarter, or by 0.04 × 10²¹ V/m² where it is small."]}, "run_times": {"this_property": ["r²SCAN single point with electric field gradients (5 atoms, 5,400 k-points): 13 s on 16 vCPUs (AMD EPYC).", "r²SCAN single point with electric field gradients (5 atoms, 2,048 k-points): 22 s on 4 vCPUs (AMD EPYC).", "r²SCAN single point (5 atoms, 1,125 k-points): 13 s on 4 vCPUs (AMD EPYC).", "Together these used 5.8 vCPU-minutes."]}}